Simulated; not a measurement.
{"formula": "Ga4SnSe7", "space_group": "Pc", "property": "an insulator's quasiparticle gap, as photoemission measures it", "method": {"name": "a repeat of G₀W₀, starting from the crystal as relaxed in r²SCAN+rVV10", "program": "VASP 6.6.1", "settings": {"start": "r²SCAN"}, "as_run": ["G₀W₀ was repeated only on a coarser k-mesh and with the smaller bases, with no estimate of the repeat's own error. The corrections for finer meshes and for the largest basis are our DFT code's in both results, and are unchecked."], "by_quantity": ["band gap, least direct gap: G₀W₀ from r²SCAN"], "the_first_calculation_in_general": "One step of many-body perturbation theory corrects a starting functional's band edges for screened exchange and correlation. Excitons, phonons and spin–orbit coupling, which usually lower absorption edges, are left out. Started from r²SCAN it averaged 0.1 eV above 24 simple solids' measured gaps, and started from HSE06 0.3, scattering by 0.2. From r²SCAN, shallow filled d levels left gaps too narrow, by 1.4 eV in CuCl and 0.5 in ZnO, probably partly because our basis is incomplete. Our DFT code calculates the quasiparticle levels. Our own scripts extrapolate them in plane waves and k-points, interpolate the corrections onto the crystal's denser bands, and for heavy atoms may estimate spin–orbit coupling from its effect in r²SCAN."}, "caution": "Some of these results are doubtful; see the notes after them.", "structure": {"cell": {"a": 7.592, "b": 6.676, "c": 13.044, "beta": 106.78}, "sites": [["Ga", "2a", 0, 0.0614, 0], ["Ga", "2a", 0.2489, 0.4238, 0.5076], ["Ga", "2a", 0.3726, 0.2476, 0.2429], ["Ga", "2a", 0.5031, 0.073, 0.0028], ["Sn", "2a", 0.847, 0.3685, 0.1936], ["Se", "2a", 0.0909, 0.0583, 0.194], ["Se", "2a", 0.2115, 0.2444, 0.9232], ["Se", "2a", 0.3727, 0.413, 0.695], ["Se", "2a", 0.487, 0.2683, 0.4393], ["Se", "2a", 0.6096, 0.0537, 0.1965], ["Se", "2a", 0.7293, 0.2676, 0.9535], ["Se", "2a", 0.9539, 0.2745, 0.4344]], "relaxed_in": "r²SCAN+rVV10", "starting_structure": "a measured one from the Crystallography Open Database"}, "values": {"band_gap_by_G₀W₀_from_r²SCAN_in_eV": 3.02, "least_direct_gap_by_G₀W₀_from_r²SCAN_in_eV": 3.09, "excess_of_the_least_direct_gap_over_the_band_gap_by_G₀W₀_from_r²SCAN_in_eV": 0.07}, "notes_on_the_results": {"notes": ["VASP repeated G₀W₀ from r²SCAN on the ground state's structure, with its own PAW files, on 2 k-points. A band edge lies off that mesh, so the two codes are taken to differ there as they do on it. VASP also repeated the runs that extrapolate the basis, up to a cutoff of 165 eV in the screening, on a coarse mesh. The corrections for finer meshes and higher cutoffs are our DFT code's.", "Band gap by G₀W₀: 3.02 eV with VASP's runs in place of those of our DFT code, against 3.00 from our DFT code alone. The least direct gap is 3.09 eV, against 3.07.", "G₀W₀ was repeated only on a coarser k-mesh and with the smaller bases, with no estimate of the repeat's own error. The corrections for finer meshes and for the largest basis are our DFT code's in both results, and are unchecked."]}, "run_times": {"this_calculation": ["VASP, G₀W₀@r²SCAN quasiparticle energies with their ground state, 3 runs (24 atoms, 2 k-points): from 36 min (1,740 bands, 100 eV screening cutoff) to 78 min (3,300 bands, 165 eV screening cutoff) on 60 vCPUs, summing to 2.6 h."]}}